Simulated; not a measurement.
{"formula": "Er3Ag3Ga8", "space_group": "Immm", "property": "orbital make-up of the electronic states", "method": {"name": "r²SCAN, with Löwdin's projections of the states", "program": "our DFT code", "known_error": "In our tests on 61 crystals, our DFT code and VASP agreed within 0.05 eV on a centre and 1 point on a share nine times in ten, but another choice of orbitals often changes a share by 10 to 60% of itself, and typically moves a centre by 0.1 eV, or by 0.3 for an early metal's d and 0.7 for a metal's p."}, "notes": ["Our DFT code projects the states on free atoms' orbitals, made orthogonal by Löwdin's method, and our own script averages over energy, so counts and shares are approximate.", "A shell's centre is the mean energy of the middle 80% of its filled states, over all its element's atoms, and its marks are the means around their 10% and 90% points. Its count includes its share of the bonds, so a formally empty shell has one too.", "Energies are from the Fermi level, and states are counted down to −12 eV, or −17 for Er 5d, Ga 4s and Ga 4p. A shell may have gaps between its marks, so its centre is a mean and needn't be a level. Weight in a distant band can pull a mark far out, and the centre too.", "Densities of states are of both spins, and are converged to about 5%, except beside narrow peaks and in dips. Those at the Fermi level are averaged over about 0.1 eV, so beside a steep edge they take in its tail.", "The rest of the states lies in shells that aren't named, such as most elements' outer s, or in no orbital, as between the atoms. Most metals' empty p shells aren't projected on, so their neighbours' counts and shares take in part of that weight.", "The d shell of Er is wide enough to take in part of the neighbours' states, so its weight in the filled states and at the Fermi level can be too high.", "The remaining notes are on the crystal's structure and ground state.", "Er is calculated as trivalent, with its 4f electrons held in the core, so their moment and levels are left out. Its PAW file is pslibrary's, regenerated with an added f projector that was set by agreement with VASP."], "structure": {"cell": {"a": 4.254, "b": 9.471, "c": 12.803}, "sites": [["Er", "2a", 0, 0, 0], ["Er", "4i", 0, 0, 0.3009], ["Ag", "2d", 0.5, 0, 0.5], ["Ag", "4h", 0, 0.1966, 0.5], ["Ga", "8l", 0, 0.2813, 0.1432], ["Ga", "8l", 0, 0.3699, 0.341]], "relaxed_in": "r²SCAN", "starting_structure": "a calculated one from the Materials Project"}, "values": {"filled_shells": {"Er 5d": {"electrons_per_atom": 2.2, "centre_eV": -2.96, "lower_mark_eV": -7.8, "upper_mark_eV": -0.6}, "Ag 4d": {"electrons_per_atom": 9.7, "centre_eV": -5.74, "lower_mark_eV": -6.8, "upper_mark_eV": -4.4}, "Ga 4s": {"electrons_per_atom": 1.0, "centre_eV": -7.39, "lower_mark_eV": -10.4, "upper_mark_eV": -2.7}, "Ga 4p": {"electrons_per_atom": 2.3, "centre_eV": -3.9, "lower_mark_eV": -8.5, "upper_mark_eV": -1.2}}, "states_at_the_fermi_level_per_eV_per_atom": 0.19, "mean_states_per_eV_per_atom_in_ranges_from_the_fermi_level": {"−1.5 to 0 eV": 0.27, "−0.3 to 0 eV": 0.16, "0 to 0.3 eV": 0.33, "0 to 1.5 eV": 0.42}, "shares_at_the_fermi_level_percent": {"Er 5d": 42, "Ga 4p": 36, "Ga 4s": 8, "Ag 4d": 5, "the rest": 8}, "states_at_the_fermi_level_per_eV_per_atom_of_its_element": {"Er 5d": 0.37, "Ag 4d": 0.046, "Ga 4s": 0.028, "Ga 4p": 0.12}}, "ground_state": {"method": "r²SCAN", "program": "our DFT code", "energy_above_hull_meV_per_atom": 0, "magnetic_order_without_4f_moments": "none"}, "notes_on_the_results": {"notes": ["Within 1.5 eV of the Fermi level the density of states, per eV and atom and averaged over about 0.1 eV, is highest (0.52) at +0.95 eV. Within 1.5 eV of the Fermi level it is lowest (0.15) at −0.15 eV."]}, "run_times": {"this_property": ["Our DFT code, r²SCAN single point with density of states (14 atoms, 9×9×9 k-mesh, 17×17×17 k-mesh for the density of states): 2.2 min on 16 vCPUs (AMD EPYC)."]}}